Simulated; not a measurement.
{"formula": "BaHgSnS4", "space_group": "Ama2", "property": "lattice thermal conductivity", "of": {"temperature_K": 300}, "method": {"name": "harmonic phonons by finite displacements in r²SCAN+rVV10", "program": "Our DFT code for the forces and phonopy 4.13 for the interpolation, with our own scripts for the force constants and sums", "known_error": "In our tests of r²SCAN, 11 of 136 crystals with a measured structure had an imaginary mode, and in 7 crystals whose lowest mode was at 20i to 73i cm⁻¹, VASP's lay within 9 cm⁻¹ of it."}, "notes": ["Wavevectors q are in the reciprocal axes of the conventional cell. After ≡ comes the shortest equivalent one.", "The values leave out spin–orbit coupling.", "The remaining notes are on the crystal's structure and ground state.", "A measured crystal that otherwise matches it is reported with a distortion to a lower symmetry, which the calculated one lacks.", "The gap in r²SCAN+rVV10 is typically 20 to 30% too narrow, by our tests."], "values": {"conductivity_W_per_m_K": null}, "structure": {"cell": {"a": 10.829, "b": 10.831, "c": 6.663}, "sites": [["Ba", "4a", 0, 0, 0], ["Hg", "4b", 0.25, 0.1749, 0.45], ["Sn", "4b", 0.25, 0.2875, 0.9853], ["S", "4b", 0.25, 0.0959, 0.7913], ["S", "4b", 0.25, 0.4477, 0.747], ["S", "8c", 0.079, 0.2658, 0.2151]], "relaxed_in": "r²SCAN+rVV10", "starting_structure": "a calculated one from the Materials Project"}, "ground_state": {"method": "r²SCAN+rVV10", "program": "our DFT code", "energy_above_hull_meV_per_atom": 4, "magnetic_order": "none"}, "notes_on_the_results": {"notes": ["No conductivity was calculated, since the Boltzmann equation needs every phonon to be real.", "There are imaginary modes at 1 of the 6 wavevectors that were calculated. The lowest calculated mode is 13i cm⁻¹ at the zone-boundary point q = (0, 0, 1) ≡ (0, 1, 0). It has 90% of its kinetic energy on Hg, and moves the atoms mostly along a. Hg moves furthest. So the crystal would probably distort at 0 K, unless zero-point motion prevents it. Heat can make such a structure stable, which harmonic phonons can't show."]}, "run_times": {"this_property": ["Our DFT code, r²SCAN+rVV10 single point (14 atoms, 64 k-points): 27 s on 4 vCPUs (AMD EPYC).", "Our DFT code, r²SCAN+rVV10 single point, 107 runs: from 8 s (14 atoms, 64 k-points) to 35 s (28 atoms, 32 k-points) on 16 vCPUs (AMD EPYC), summing to 37 min.", "Our DFT code, r²SCAN DFPT permittivity and Born charges with their ground state (14 atoms, 48 k-points, further k-points of its own for the field's response): 34 s on 16 vCPUs (AMD EPYC).", "phonopy, phonon spectrum and thermal properties from given force constants (14 atoms): 2 s on 4 vCPUs (AMD EPYC).", "phonopy, phonon density of states from given force constants (14 atoms): 2 s on 4 vCPUs (AMD EPYC).", "Together these used 10 vCPU-hours."]}}